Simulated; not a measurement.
{"formula": "Sr2Cr2O7", "space_group": "P-1", "property": "magnetic ground state among collinear orders", "method": {"name": "r²SCAN+U (U = 1 eV on Cr)", "program": "dft", "known_error": "On oxides and halides with a U in our tests, it told rightly whether a magnet has a net moment or is an antiferromagnet in 158 of 184, missed measured ordered moments by 0.3 μB on average, and gave an order to 10 of 11 that really have none. Its competing phases and elements may have used any of our builds. Put on one zero, their energies agreed within 0.13 meV per atom in nine of ten, but about one magnetic run in fifty ended in another state."}, "notes": ["The moments are spins alone, and a site's is that within a sphere whose radius is about 0.4 of its atom's shortest bond.", "A label such as Cr1 counts that element's sites, in the structure's order."], "caution": "Some of these results are doubtful; see the notes after them.", "values": {"magnetic_order": "ferromagnetic", "kind_of_order_is_decided_in_this_method": false, "net_moment_μB_per_formula_unit": 2.0, "magnetisation_T": 0.15, "site_moments_μB": {"Cr1": 0.74, "Cr2": 0.76, "Cr3": 0.78, "Cr4": 0.8, "O3": -0.03, "O4": 0.05, "O9": -0.04, "O10": 0.05, "O11": 0.04, "O12": -0.04, "O14": 0.04}, "list_of_orders": [{"order": "parallel spins", "energy_meV_per_magnetic_atom": 0}, {"order": "spins opposed in none of the Cr1–Cr4 pairs at 3.14 Å, none of the Cr1–Cr1 pairs at 3.78 Å, none of the Cr2–Cr3 pairs at 3.94 Å, all of the Cr1–Cr4 pairs at 4.07 Å and none of the Cr2–Cr2 pairs at 4.11 Å", "energy_meV_per_magnetic_atom": 1.0}, {"order": "spins opposed in none of the Cr1–Cr4 pairs at 3.14 Å, none of the Cr1–Cr1 pairs at 3.78 Å, all of the Cr2–Cr3 pairs at 3.94 Å, none of the Cr1–Cr4 pairs at 4.07 Å and none of the Cr2–Cr2 pairs at 4.11 Å", "energy_meV_per_magnetic_atom": 1.1}, {"order": "spins opposed in all of the Cr1–Cr4 pairs at 3.14 Å, none of the Cr1–Cr1 pairs at 3.78 Å, none of the Cr2–Cr3 pairs at 3.94 Å, all of the Cr1–Cr4 pairs at 4.07 Å and none of the Cr2–Cr2 pairs at 4.11 Å", "energy_meV_per_magnetic_atom": 11.8}]}, "structure": {"cell": {"a": 7.035, "b": 7.061, "c": 12.889, "alpha": 81.27, "beta": 86.05, "gamma": 89.52}, "sites": [["Sr", "2i", 0.0764, 0.3531, 0.1581], ["Sr", "2i", 0.2256, 0.7539, 0.342], ["Sr", "2i", 0.3408, 0.2731, 0.858], ["Sr", "2i", 0.3625, 0.8818, 0.6376], ["Cr", "2i", 0.1497, 0.8209, 0.0828], ["Cr", "2i", 0.17, 0.2057, 0.4093], ["Cr", "2i", 0.233, 0.402, 0.6079], ["Cr", "2i", 0.4393, 0.7903, 0.8892], ["O", "2i", 0.0124, 0.3195, 0.9561], ["O", "2i", -0.0003, 0.8745, 0.656], ["O", "2i", 0.0636, 0.9781, 0.1547], ["O", "2i", 0.0783, 0.4195, 0.7137], ["O", "2i", 0.0861, 0.2851, 0.5298], ["O", "2i", 0.297, 0.6562, 0.829], ["O", "2i", 0.2979, 0.9275, 0.9713], ["O", "2i", 0.2963, 0.6116, 0.5409], ["O", "2i", 0.305, 0.3712, 0.3377], ["O", "2i", 0.2976, 0.6724, 0.1571], ["O", "2i", 0.3133, 0.015, 0.4474], ["O", "2i", 0.3836, 0.3155, 0.0475], ["O", "2i", 0.4048, 0.2545, 0.6544], ["O", "2i", 0.5221, 0.9681, 0.7945]], "relaxed_in": "r²SCAN+U (U = 1 eV on Cr)", "starting_structure": "a calculated one from the Materials Project"}, "ground_state": {"method": "r²SCAN+U", "program": "dft", "energy_above_hull_meV_per_atom": 70}, "notes_on_the_results": {"notes": ["By their coarse meshes of k-points, the list's energies can be several meV off.", "The magnetic order is undecided, since the lowest states are too close to rank with confidence. One of them has opposed spins and no net moment, and the values are for another.", "This is the lowest state found from 47 collinear starts. The list's distances and energies, per Cr, are from rougher runs with fewer k-points, on the structure relaxed from parallel spins. With the full k-points, and relaxed only where that promised a gain, the best other state lies 1.0 meV per Cr higher. The gap depends on the order: in r²SCAN+U and on the same k-points, another state, with opposed spins and no net moment, has a gap that is 0.10 eV wider. In the rougher runs, an opposed order at +2.6 meV per Cr has a gap in r²SCAN+U that is 0.15 eV wider than parallel spins'. The list leaves out further states, from +1.2 up.", "The electrons with a U may settle in several states, and this is the lowest that a search found in this cell.", "In our tests on oxides of tetravalent or pentavalent Cr, so narrow a gap in r²SCAN with a U was typically a quarter of HSE06's. So it may be several times too narrow, though the only one that we could set against measurement was too wide."]}}